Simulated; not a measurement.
{"formula": "ZrMo2", "space_group": "Fd-3m", "property": "relaxed structure and ground state", "method": {"name": "HSEsol", "program": "dft", "in_general": "The crystal is relaxed with density functional theory in a plane-wave PAW code, using HSEsol, a hybrid of PBEsol with a quarter of exact exchange at short range, with spin. DFT starts from a learned potential's guess (PET-MAD or PET-OMat) where that lies near the starting structure, and from the starting structure too where the guess goes far. A few collinear magnetic orders are tried wherever a moment survives, and the relaxation keeps the starting symmetry unless such an order lowers it. All this is at 0 K, for perfectly ordered crystals, without zero-point energy, spin–orbit coupling, a Hubbard U or long-range dispersion forces. Here r²SCAN relaxes each crystal first and searches its magnetic orders. HSEsol then relaxes it again on a coarser k-mesh, and its energy is corrected to the usual mesh by the change that r²SCAN shows between the two. In HSE06, where we tested it, that leaves an error of about 2 meV per atom in an insulator, and up to 20 in a metal. Where both functionals give a crystal no moments and a gap of over 0.15 eV, and r²SCAN shows that the coarser mesh displaces its structure, that is corrected in the same way.", "caveats": ["HSEsol keeps HSE06's screening length, which HSE06's authors chose partly by its agreement with 13 solids' measured band gaps."]}, "notes": ["HSEsol began from r²SCAN's result, and ran on a coarser k-mesh. Its energy is corrected to the usual mesh by the change that r²SCAN shows between the two, which in a metal leaves it uncertain by 5 to 20 meV per atom."], "values": {"volume_Å3_per_atom": 17.67, "density_g_per_cm3": 8.87, "formation_energy_eV_per_atom": -0.116, "band_gap_eV": 0.0, "magnetic_order": "none"}, "structure": {"origin_choice": 2, "cell": {"a": 7.513}, "sites": [["Zr", "8a", 0.125, 0.125, 0.125], ["Mo", "16d", 0.5, 0.5, 0.5]], "relaxed_in": "HSEsol", "starting_structure": "a measured one from the Crystallography Open Database", "before_relaxation": {"space_group": "Fd-3m", "origin_choice": 2, "cell": {"a": 7.587}, "sites": [["Zr", "8a", 0.125, 0.125, 0.125], ["Mo", "16d", 0.5, 0.5, 0.5]]}}, "measured": ["Measured at an unlisted temperature: a = 7.587 Å (Rapp, Journal of the Less-Common Metals 21, 27, 1970; COD 1522745). The relaxed volume is 2.9% smaller."], "notes_on_the_results": {"notes": ["Relaxed ZrMo₂: space group Fd-3m, 6 atoms in the primitive cell, 17.67 Å³ per atom, 8.87 g/cm³", "Neighbours: Zr has 12 Mo at 3.11 Å and 4 Zr at 3.25 Å. Mo has 6 Mo at 2.66 Å and 6 Zr at 3.11 Å [icosahedron].", "Formation energy: −0.116 eV per atom, from ω-Zr (space group P6/mmm; HSEsol puts this form 12 meV per atom lower than hcp Zr) and bcc Mo (space group Im-3m).", "Magnetism: no moments. No lower state with moments came from a search in r²SCAN, or from a start with high spins in HSEsol.", "r²SCAN had relaxed the crystal to 18.27 Å³ per atom.", "Band gap (HSEsol): none, so it is a metal."]}, "run_times": {"this_calculation": ["r²SCAN single point, 7 runs (6 atoms): from 2 s (5×5×5 k-mesh) to 24 s (7×7×7 k-mesh, spin-polarised, light settings) on 4 vCPUs, summing to 54 s.", "r²SCAN relaxation (6 atoms, 7×7×7 k-mesh, 4 steps): 15 s on 4 vCPUs (Intel Xeon 6975P-C).", "HSEsol single point, 3 runs (6 atoms, 5×5×5 k-mesh): from 19 s to 48 s (spin-polarised) on 16 vCPUs (Intel Xeon), summing to 1.8 min.", "HSEsol relaxation (6 atoms, 5×5×5 k-mesh, 5 steps): 50 s on 16 vCPUs (AMD EPYC).", "Together these used 47 vCPU-minutes."]}}